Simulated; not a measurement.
{"formula": "Ca2LaAg9", "space_group": "R-3m", "property": "electric field gradients and quadrupole couplings", "method": {"name": "r²SCAN", "program": "dft", "known_error": "In our tests on 74 crystals, 83 quadrupole couplings of various elements lay typically 10% from the measured ones, and within 25% four times in five, though small ones can be far off."}, "notes": ["The gradients are for atoms at rest. Vzz is the tensor's principal value of largest size. A coupling is the size of eQVzz/h, for the isotope's tabulated quadrupole moment Q (Stone, IAEA, INDC(NDS)-0833, 2021). A site's number counts its element's sites in the structure's order."], "caution": "Some of these results are doubtful; see the notes after them.", "structure": {"cell": {"a": 5.673, "c": 27.777}, "sites": [["Ca", "6c", 0, 0, 0.1434], ["La", "3a", 0, 0, 0], ["Ag", "3b", 0, 0, 0.5], ["Ag", "6c", 0, 0, 0.3327], ["Ag", "18h", 0.166, 0.834, 0.2494]], "relaxed_in": "r²SCAN", "starting_structure": "a calculated one from the Alexandria database"}, "values": {"sites": {"Ca": {"Vzz_1e21_V_per_m2": -0.04}, "La": {"Vzz_1e21_V_per_m2": 10.2, "asymmetry": 0.0, "Vzz_axis": "along c", "isotope": "139La", "quadrupole_coupling_size_MHz": 50.9, "highest_NQR_line_MHz": 10.9}, "Ag1": {"Vzz_1e21_V_per_m2": -7.79, "asymmetry": 0.0}, "Ag2": {"Vzz_1e21_V_per_m2": -6.41, "asymmetry": 0.0}, "Ag3": {"Vzz_1e21_V_per_m2": -6.42, "asymmetry": 0.79}}}, "ground_state": {"method": "r²SCAN", "program": "dft", "energy_above_hull_meV_per_atom": 28, "magnetic_order": "none"}, "notes_on_the_results": {"notes": ["At Ca, Ag1, Ag2 and Ag3, a coarser mesh of k-points may change the gradient by up to a quarter, or by 0.04 × 10²¹ V/m² where it is small.", "At Ca the asymmetry comes out as 0.00, and 43Ca's coupling and highest NQR line as 0.037 and 0.008 MHz. Only Vzz is given as a value, and it shows only that the gradient is near zero, since in a metal so small a one may be mostly the k-mesh's noise."]}, "run_times": {"this_property": ["r²SCAN single point with electric field gradients (12 atoms, 864 k-points): 26 s on 16 vCPUs (Intel Xeon).", "r²SCAN single point with electric field gradients (12 atoms, 392 k-points): 42 s on 4 vCPUs (Intel Xeon).", "Together these used 9.7 vCPU-minutes."]}}